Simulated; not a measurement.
{"formula": "ZrP2Se", "space_group": "Pm", "property": "optical response and colour of a metal", "method": {"name": "r²SCAN+rVV10", "program": "dft", "known_error": "In our tests on 21 metals, its reflectance near 633 nm missed the measured one by 4 percentage points in the median, but by 19 to 28 in copper, TiN and AuAl₂, and in an earlier test by 38 in VN."}, "notes": ["The spectrum is that of independent particles, without local fields or spin–orbit coupling. The free electrons' damping isn't calculated, but taken as 0.1 eV. The transitions between bands are smeared by 0.1 eV, and their lifetimes, which would smooth peaks and dips, are left out.", "A reflectance is a flat surface's at normal incidence, and the colour is that of its mirror reflection in daylight. They and ε are means over polarisations. The film is free-standing and has that mean ε, and the sunlight is AM1.5G. The sphere is far smaller than the wavelength, and a value for a range is a mean over photon energy. The dip is the lowest clear local minimum from 390 to 750 nm, and its place is only rough.", "Local fields would change ε most for light polarised perpendicular to its layers."], "caution": "The crystal's structure or ground state is in some doubt; see the notes after the results.", "structure": {"cell": {"a": 3.589, "b": 3.423, "c": 6.812, "beta": 91.89}, "sites": [["Zr", "1a", 0, 0, 0], ["P", "1a", 0.4635, 0, 0.704], ["P", "1b", 1.0673, 0.5, 0.668], ["Se", "1b", 0.5077, 0.5, 0.175]], "relaxed_in": "r²SCAN+rVV10", "starting_structure": "a calculated one from the Alexandria database"}, "values": {"unscreened_plasma_energy_of_free_electrons_eV": null, "polarisation_of_plasmon_and_onset": "none, as they are those of the mean ε", "lowest_plasmon_eV": null, "interband_onset_eV": 0.98, "reflectance_percent": {"450 nm": 39, "550 nm": 42, "633 nm": 39, "650 nm": 39}, "permittivity_at_633_nm": {"ε1": 12, "ε2": 11}, "dip_in_reflectance": {"wavelength_nm": 480, "reflectance_percent": 38}, "interband_ε2": {"0.5 eV": 0.0, "0.75 eV": 0.02, "1 eV": 1.2, "1.25 eV": 19, "1.5 eV": 22, "2 eV": 12, "3 eV": 12, "5 eV": 12}, "colour_CIELAB": {"L*": 70, "a*": -3, "b*": 3, "C*": 5}, "sunlight_absorbed_by_an_opaque_piece_percent": 57, "daylight_through_a_10_nm_film_percent": 29, "width_of_hyperbolic_range_eV": 0.0, "absorption_of_a_small_sphere_in_water_um2_per_um3": {"400 to 700 nm": 8.7, "700 to 1350 nm": 2.2}, "mean_interband_ε2_from_800_to_2500_nm": 8.6}, "ground_state": {"method": "r²SCAN+rVV10", "program": "dft", "energy_above_hull_meV_per_atom": 87, "magnetic_order": "none"}, "notes_on_the_results": {"notes": ["In this method it is a semimetal, whose few free carriers depend on how the Fermi level is smeared. Their plasma energy comes out about 0.6 eV (0.8 along b, 0.7 along a and 0.4 along c), which is too rough to count as a value, and the plasmon gets none either.", "Up to 8 eV, the mean ε₂ of the transitions between bands has local peaks of 23 at 1.4 eV, 16 at 2.3 eV and 14 at 3.6 eV. It first reaches 1 at 0.98 eV.", "At 633 nm, by axis, ε is 7.6 + 13i along b, 9.5 + 4.0i at 17° from c and 19 + 17i at 15° from a. Depending on the polarisation, the reflectance runs from 28 to 48%, a contrast of 19 points by the unrounded values.", "Between 0.5 and 5 eV, a small sphere of it in water absorbs with its most prominent peak at 1.82 eV, where its cross-section for each volume is 7.0 μm² per μm³ and ε is 2.5 + 15i for the polarisation that absorbs most. By 5 eV that cross-section has risen further, to 37. The sphere's plasmon needs ε₁ near −3.5 and a small ε₂.", "From 3.91 eV to 6.42 eV, ε₁ is negative for one polarisation and positive for another, and that is the widest of several such stretches. But to count as hyperbolic it has to be larger in size than ε₂ in both, and no such range is 0.05 eV wide. Within that stretch it comes nearest at 5.75 eV, where ε is −4.3 + 12i along a and 3.8 + 10i perpendicular to the ab plane.", "The remaining notes are on the crystal's structure and ground state.", "The crystal's relaxation moved far from the starting structure.", "The ground state's bands, in r²SCAN+rVV10, touch or overlap only slightly, and that functional can close a real gap."]}, "run_times": {"this_property": ["r²SCAN+rVV10 single point with independent-particle optics (4 atoms, 720 k-points, 360-point k-mesh for the optics, 50 bands, k·p interpolation between the k-points): 34 s on 4 vCPUs (AMD EPYC)."]}}